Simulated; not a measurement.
{"formula": "CrAsSe3", "space_group": "Pnma", "property": "a calculation that gave no result", "of": {"calculation": "magnetocrystalline anisotropy", "settings": {"functional": "r2SCAN", "self-consistent": false}}, "method": {"name": "magnetocrystalline anisotropy, for the crystal as relaxed in r²SCAN+rVV10", "program": "dft"}, "notes": ["The remaining notes are on the crystal's structure and ground state.", "Without a U, the gap in r²SCAN+rVV10 of a compound with moments on an open d shell can be several times too narrow.", "r²SCAN+rVV10 can choose the wrong magnetic order, or give one to a crystal that really has none."], "structure": {"cell": {"a": 9.336, "b": 3.676, "c": 13.117}, "sites": [["Cr", "4c", 0.1547, 0.25, 0.0419], ["As", "4c", 0.0491, 0.25, 0.6464], ["Se", "4c", -0.0019, 0.25, 0.8883], ["Se", "4c", 0.1705, 0.25, 0.4797], ["Se", "4c", 0.293, 0.25, 0.2089]], "relaxed_in": "r²SCAN+rVV10", "starting_structure": "a calculated one from the Alexandria database"}, "ground_state": {"method": "r²SCAN+rVV10", "program": "dft", "energy_above_hull_meV_per_atom": 0, "magnetic_order": "ferromagnetic"}, "notes_on_the_results": {"notes": ["The anisotropy is not settled, since the spins' response to spin–orbit coupling comes out unstable. An unstable response may be the method's fault, or the calculated collinear order may be no minimum."]}, "run_times": {"this_calculation": ["r²SCAN single point with force-theorem magnetic anisotropy, stopped by an error, 3 runs (20 atoms, 32 k-points, spin-polarised): 63 s to 2.1 min each on 16 vCPUs (AMD EPYC), summing to 4.5 min."]}}